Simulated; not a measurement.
{"formula": "Rb2BaUTe4", "space_group": "P2/m", "property": "refractive index and optical absorption", "method": {"name": "r²SCAN+rVV10 by independent particles, moved to HSE06's gap, without excitons, local fields, phonons or spin–orbit coupling", "program": "dft", "known_error": "We have no test on magnets, and in our tests on 54 other crystals with direct gaps over 1.2 eV, it missed the refractive index measured below the gap by 3% on average."}, "notes": ["Spin–orbit coupling, which is left out, splits a partly filled f shell, and may change the gap and this spectrum markedly.", "The onsets share the error of HSE06's gap. We have no test on such magnets, and in our tests on four magnetic dioxides of actinides HSE06 missed the measured gap by 0.3 eV on average.", "The remaining notes are on the crystal's structure and ground state.", "A partly filled 5f shell has several states in r²SCAN, and a calculation can end in one that is up to 0.1 eV per atom above the lowest, with another gap and another ranking of the magnetic orders.", "The ground state's moments on uranium are the spins alone, without the orbital moments that spin–orbit coupling brings. The real moments on uranium, and their order, may be quite different, or they may vanish.", "Spin–orbit coupling, which is left out, splits the 5f bands of uranium, and may change the band gap markedly.", "r²SCAN+rVV10 can choose the wrong magnetic order, or give one to a crystal that really has none."], "caution": "Some of these results are doubtful; see the notes after them.", "values": {"refractive_index_at_long_wavelengths": 2.3, "electronic_permittivity": 5.27, "refractive_index_at_589_nm": 2.54, "refractive_index_at_589_nm_by_polarisation": {"at 38° from c": 2.32, "at 20° from a": 2.62, "along b": 2.67}, "birefringence_at_long_wavelengths": 0.162, "birefringence_at_589_nm": 0.353, "abbe_number": null, "onset_of_direct_absorption_at_1_per_μm_eV": 2.3, "onset_above_band_gap_eV": 0.7, "onset_of_direct_absorption_at_10_per_μm_eV": 2.7, "direct_absorption_at_589_nm_per_μm": 0.92, "efficiency_of_an_ideal_solar_cell_0.5_μm_thick_by_direct_absorption_percent": 13.2}, "structure": {"cell": {"a": 8.372, "b": 4.746, "c": 8.784, "beta": 107.77}, "sites": [["Rb", "1a", 0, 0, 0], ["Rb", "1e", 0.5, 0.5, 0], ["Ba", "1f", 0, 0.5, 0.5], ["U", "1g", 0.5, 0, 0.5], ["Te", "2m", 0.2731, 0, 0.7121], ["Te", "2n", 0.2903, 0.5, 0.296]], "relaxed_in": "r²SCAN+rVV10", "starting_structure": "a calculated one from the Alexandria database"}, "ground_state": {"method": "r²SCAN+rVV10", "program": "dft", "energy_above_hull_meV_per_atom": 15, "magnetic_order": "antiferromagnetic"}, "notes_on_the_results": {"notes": ["Every transition is moved up by 1.18 eV, which makes the least direct gap 1.85 eV, as in HSE06. The band gap in HSE06 is 1.61 eV, and without phonons nothing is absorbed between the two.", "The transition across r²SCAN+rVV10's least direct gap is forbidden or nearly so: its Kane energy 2|p|²/m is under 0.01 eV. The first transition at that point whose mean Kane energy is 1 eV or more lies 0.97 eV higher.", "Direct absorption that is under 1 per μm, but can still matter in a thick piece, begins at the least direct gap of 1.85 eV.", "Some polarisation reaches 1 per μm at 2.05 eV, and at 2.47 eV all of them do, a spread of 0.42 eV. The first polarisation lies at 32° from c and the last at 8° from c, 40° apart. In between, the strongest absorption falls back to 0.31 per μm, at 2.20 eV.", "Up to 9 eV, the mean ε₂, smoothed by 0.1 eV, has peaks of 3.1 at 2.8 eV, 5.9 at 4.9 eV and 6.8 at 7.3 eV.", "Light of 589 nm lies above the direct gap, so the index there is the real part of a complex one, which we haven't tested and which can change fast with the wavelength. The mean index rises by 0.2254 from 656 to 486 nm, for an Abbe number of 6.8, which doesn't count, since the crystal absorbs at or near those wavelengths.", "Sunlight (AM1.5G) offers 25.3 mA/cm² above the band gap of 1.61 eV, of which a film 500 nm thick on a mirror, with no reflection at its front, absorbs 11.1 by direct transitions. With only the radiative loss of a perfect absorber with that gap, a film's efficiency would be 13.2%. That is as uncertain as the absorption near the edge.", "The shift exceeds the gap that it corrects, so the strength of the absorption near the edge is uncertain. Where that absorption is strong, the index is uncertain too, even at long wavelengths. In a magnet one shift for all transitions is crude, and those within an ion's own shell, which colour many such crystals, are missing. With uranium, spin–orbit coupling could lower the edge by anything from almost nothing to about 1.2 eV, and no value from this spectrum is corrected for that. If p, d or f levels of uranium and Te form a band edge, spin–orbit coupling mixes them, which can brighten a weak or forbidden transition, though not one that parity forbids, and can shrink the spread between polarisations. r²SCAN+rVV10 misplaces the f levels of uranium, so the transitions from or to them are unreliable.", "The remaining notes are on the crystal's structure and ground state.", "In r²SCAN+rVV10, a gap as narrow as this crystal's is often half the real one, or less."]}, "run_times": {"this_property": ["HSE06 single point with band energies, 2 runs (16 atoms, 15 k-points, bands at 8 k-points, spin-polarised): 18 to 55 min each on 32 vCPUs (Intel Xeon).", "PBEsol+U single point, 2 runs (16 atoms, 6 k-points, spin-polarised): 46 s to 4.0 min each on 4 vCPUs (Intel Xeon).", "PBEsol+U search for the lowest filling of the orbitals (16 atoms, 6 k-points, spin-polarised, light settings): 13 min on 4 vCPUs (Intel Xeon).", "r²SCAN+rVV10 single point with independent-particle optics, with its SCF unconverged, 4 runs (16 atoms, 144 k-points, spin-polarised): from 17 min to 51 min (both of those: 1 k-point for the optics, 63 empty bands) on 16 vCPUs (Intel Xeon), summing to 2.1 h.", "r²SCAN+rVV10 single point with independent-particle optics, 2 runs (16 atoms, 144 k-points, spin-polarised): 14 min (1 k-point for the optics, 63 empty bands) and 62 min (144 empty bands, k·p interpolation between the k-points) on 32 vCPUs (Intel Xeon).", "Together these used 114 vCPU-hours."]}}